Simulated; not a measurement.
{"formula": "NaCaVO4", "space_group": "Cmcm", "property": "shifts of the vibrations at Γ with pressure", "method": {"name": "harmonic modes at Γ, from force constants by perturbation theory in r²SCAN, in cells with 2% less and more volume, with the shape and atoms relaxed", "program": "The DFT code, with our own scripts for the modes and their slopes", "known_error": "In our tests on 14 insulators without moments, half of 62 measured slopes, all under 10 cm⁻¹ per GPa, were met within 0.4, and nine in ten within 1.1."}, "notes": ["A Grüneisen parameter is −d ln ν/d ln V, and a slope is that times the frequency over the bulk modulus, both at zero pressure and 0 K.", "In our tests, two codes' Grüneisen parameters differed by up to 0.15 for lines above 170 cm⁻¹, and mostly by up to 0.4 for those from 90 to 150, and none under 90 was compared. For a line near 90 cm⁻¹ that pressure softens fast, they were −5.9 and −4.4.", "Polar modes are taken at their transverse frequencies.", "The remaining notes are on the crystal's structure and ground state.", "In a chromate or an alkali metal's vanadate, the gap in r²SCAN can be too wide, as four were by 15 to 23% in our tests."], "caution": "The crystal's structure or ground state is in some doubt; see the notes after the results.", "structure": {"cell": {"a": 5.876, "b": 9.262, "c": 7.119}, "sites": [["Na", "4c", 0, 0.3204, 0.25], ["Ca", "4a", 0, 0, 0], ["V", "4c", 0, 0.6472, 0.25], ["O", "8f", 0, 0.2469, 0.5576], ["O", "8g", 0.2396, 0.5367, 0.25]], "relaxed_in": "r²SCAN", "starting_structure": "a calculated one from the Materials Project"}, "values": {"highest_mode_slope_cm-1_per_GPa": 5.4, "highest_mode_gruneisen_parameter": 0.47, "least_gruneisen_parameter_of_modes_from_50_cm-1": -11.1, "modes": [{"frequency_cm-1": 60, "symmetry": "B3u", "allowed_in": "infrared", "gruneisen_parameter": -11.1, "slope_cm-1_per_GPa": -8.3, "kinetic_energy_and_motion": "O 52%, Na 43%"}, {"frequency_cm-1": 77, "symmetry": "B3g", "allowed_in": "Raman", "gruneisen_parameter": -1.1, "slope_cm-1_per_GPa": -1.0, "kinetic_energy_and_motion": "O 42%, Na 31%, V 27%"}, {"frequency_cm-1": 87, "symmetry": "B1g", "allowed_in": "Raman", "gruneisen_parameter": 1.0, "slope_cm-1_per_GPa": 1.1, "kinetic_energy_and_motion": "Na 89%"}, {"frequency_cm-1": 124, "symmetry": "Au", "allowed_in": "neither Raman nor infrared", "gruneisen_parameter": -3.7, "slope_cm-1_per_GPa": -5.8, "kinetic_energy_and_motion": "O 74%, Ca 26%; turns VO₄ groups"}, {"frequency_cm-1": 129, "symmetry": "B1u", "allowed_in": "infrared", "gruneisen_parameter": -0.3, "slope_cm-1_per_GPa": -0.6, "kinetic_energy_and_motion": "Ca 43%, O 42%"}, {"frequency_cm-1": 133, "symmetry": "B3u", "allowed_in": "infrared", "gruneisen_parameter": 2.3, "slope_cm-1_per_GPa": 3.9, "kinetic_energy_and_motion": "O 47%, Na 42%"}, {"frequency_cm-1": 149, "symmetry": "B1g", "allowed_in": "Raman", "gruneisen_parameter": 0.7, "slope_cm-1_per_GPa": 1.3, "kinetic_energy_and_motion": "O 83%; turns VO₄ groups"}, {"frequency_cm-1": 161, "symmetry": "Ag", "allowed_in": "Raman", "gruneisen_parameter": 0.8, "slope_cm-1_per_GPa": 1.7, "kinetic_energy_and_motion": "V 35%, Na 34%, O 31%; shifts VO₄ groups"}, {"frequency_cm-1": 175, "symmetry": "B1g", "allowed_in": "Raman", "gruneisen_parameter": 2.67, "slope_cm-1_per_GPa": 5.8, "kinetic_energy_and_motion": "O 61%, V 36%; shifts VO₄ groups"}, {"frequency_cm-1": 188, "symmetry": "Au", "allowed_in": "neither Raman nor infrared", "gruneisen_parameter": 1.91, "slope_cm-1_per_GPa": 4.5, "kinetic_energy_and_motion": "Ca 70%, O 30%"}, {"frequency_cm-1": 198, "symmetry": "Ag", "allowed_in": "Raman", "gruneisen_parameter": 2.6, "slope_cm-1_per_GPa": 6.5, "kinetic_energy_and_motion": "Na 63%, O 25%"}, {"frequency_cm-1": 198, "symmetry": "B2u", "allowed_in": "infrared", "gruneisen_parameter": 2.5, "slope_cm-1_per_GPa": 6.2, "kinetic_energy_and_motion": "Na 81%"}, {"frequency_cm-1": 211, "symmetry": "B1u", "allowed_in": "infrared", "gruneisen_parameter": 1.54, "slope_cm-1_per_GPa": 4.1, "kinetic_energy_and_motion": "Ca 84%"}, {"frequency_cm-1": 220, "symmetry": "B2g", "allowed_in": "Raman", "gruneisen_parameter": 1.46, "slope_cm-1_per_GPa": 4.0, "kinetic_energy_and_motion": "O 100%; turns VO₄ groups"}, {"frequency_cm-1": 244, "symmetry": "B3g", "allowed_in": "Raman", "gruneisen_parameter": 2.21, "slope_cm-1_per_GPa": 6.8, "kinetic_energy_and_motion": "Na 37%, O 33%, V 30%"}, {"frequency_cm-1": 245, "symmetry": "B3u", "allowed_in": "infrared", "gruneisen_parameter": 2.15, "slope_cm-1_per_GPa": 6.6, "kinetic_energy_and_motion": "Ca 63%, O 32%"}, {"frequency_cm-1": 252, "symmetry": "B1u", "allowed_in": "infrared", "gruneisen_parameter": 2.87, "slope_cm-1_per_GPa": 9.1, "kinetic_energy_and_motion": "Na 60%"}, {"frequency_cm-1": 264, "symmetry": "B2u", "allowed_in": "infrared", "gruneisen_parameter": 1.45, "slope_cm-1_per_GPa": 4.8, "kinetic_energy_and_motion": "Ca 77%"}, {"frequency_cm-1": 294, "symmetry": "B2u", "allowed_in": "infrared", "gruneisen_parameter": 1.37, "slope_cm-1_per_GPa": 5.0, "kinetic_energy_and_motion": "Ca 94%"}, {"frequency_cm-1": 295, "symmetry": "B1u", "allowed_in": "infrared", "gruneisen_parameter": 2.77, "slope_cm-1_per_GPa": 10.3, "kinetic_energy_and_motion": "O 59%, Ca 30%; turns VO₄ groups"}, {"frequency_cm-1": 304, "symmetry": "B3g", "allowed_in": "Raman", "gruneisen_parameter": 2.32, "slope_cm-1_per_GPa": 8.9, "kinetic_energy_and_motion": "O 67%, Na 31%; turns VO₄ groups"}, {"frequency_cm-1": 347, "symmetry": "B3u", "allowed_in": "infrared", "gruneisen_parameter": -0.07, "slope_cm-1_per_GPa": -0.3, "kinetic_energy_and_motion": "O 70%, V 28%; bends VO₄ groups"}, {"frequency_cm-1": 357, "symmetry": "Au", "allowed_in": "neither Raman nor infrared", "gruneisen_parameter": 1.25, "slope_cm-1_per_GPa": 5.6, "kinetic_energy_and_motion": "O 96%; bends VO₄ groups"}, {"frequency_cm-1": 362, "symmetry": "B2g", "allowed_in": "Raman", "gruneisen_parameter": 0.84, "slope_cm-1_per_GPa": 3.8, "kinetic_energy_and_motion": "O 100%; bends VO₄ groups"}, {"frequency_cm-1": 365, "symmetry": "Ag", "allowed_in": "Raman", "gruneisen_parameter": 0.69, "slope_cm-1_per_GPa": 3.1, "kinetic_energy_and_motion": "O 96%; bends VO₄ groups"}, {"frequency_cm-1": 378, "symmetry": "B2u", "allowed_in": "infrared", "gruneisen_parameter": 0.76, "slope_cm-1_per_GPa": 3.6, "kinetic_energy_and_motion": "O 85%; bends VO₄ groups"}, {"frequency_cm-1": 383, "symmetry": "B1g", "allowed_in": "Raman", "gruneisen_parameter": 0.05, "slope_cm-1_per_GPa": 0.2, "kinetic_energy_and_motion": "O 80%, V 18%; bends VO₄ groups"}, {"frequency_cm-1": 396, "symmetry": "B1u", "allowed_in": "infrared", "gruneisen_parameter": 1.01, "slope_cm-1_per_GPa": 5.0, "kinetic_energy_and_motion": "O 80%; bends VO₄ groups"}, {"frequency_cm-1": 413, "symmetry": "B2u", "allowed_in": "infrared", "gruneisen_parameter": 0.54, "slope_cm-1_per_GPa": 2.8, "kinetic_energy_and_motion": "O 86%; bends VO₄ groups"}, {"frequency_cm-1": 414, "symmetry": "B3g", "allowed_in": "Raman", "gruneisen_parameter": 0.88, "slope_cm-1_per_GPa": 4.6, "kinetic_energy_and_motion": "O 91%; bends VO₄ groups"}, {"frequency_cm-1": 415, "symmetry": "Ag", "allowed_in": "Raman", "gruneisen_parameter": 0.53, "slope_cm-1_per_GPa": 2.8, "kinetic_energy_and_motion": "O 82%, V 15%; bends VO₄ groups"}, {"frequency_cm-1": 752, "symmetry": "B1g", "allowed_in": "Raman", "gruneisen_parameter": 0.73, "slope_cm-1_per_GPa": 6.9, "kinetic_energy_and_motion": "O 65%, V 35%; stretches V–O antisymmetrically"}, {"frequency_cm-1": 754, "symmetry": "B3u", "allowed_in": "infrared", "gruneisen_parameter": 0.67, "slope_cm-1_per_GPa": 6.3, "kinetic_energy_and_motion": "O 64%, V 36%; stretches V–O antisymmetrically"}, {"frequency_cm-1": 787, "symmetry": "B2u", "allowed_in": "infrared", "gruneisen_parameter": 0.68, "slope_cm-1_per_GPa": 6.7, "kinetic_energy_and_motion": "O 77%, V 23%; stretches V–O"}, {"frequency_cm-1": 799, "symmetry": "Ag", "allowed_in": "Raman", "gruneisen_parameter": 0.71, "slope_cm-1_per_GPa": 7.1, "kinetic_energy_and_motion": "O 75%, V 25%; stretches V–O antisymmetrically"}, {"frequency_cm-1": 843, "symmetry": "B1u", "allowed_in": "infrared", "gruneisen_parameter": 0.46, "slope_cm-1_per_GPa": 4.9, "kinetic_energy_and_motion": "O 66%, V 34%; stretches V–O antisymmetrically"}, {"frequency_cm-1": 891, "symmetry": "Ag", "allowed_in": "Raman", "gruneisen_parameter": 0.42, "slope_cm-1_per_GPa": 4.7, "kinetic_energy_and_motion": "O 91%; stretches V–O"}, {"frequency_cm-1": 900, "symmetry": "B2u", "allowed_in": "infrared", "gruneisen_parameter": 0.41, "slope_cm-1_per_GPa": 4.7, "kinetic_energy_and_motion": "O 89%; stretches V–O"}, {"frequency_cm-1": 911, "symmetry": "B3g", "allowed_in": "Raman", "gruneisen_parameter": 0.47, "slope_cm-1_per_GPa": 5.4, "kinetic_energy_and_motion": "O 67%, V 32%; stretches V–O antisymmetrically"}], "bulk_modulus_GPa": 80, "percent_change_of_axes_for_1_percent_of_volume": {"a": 0.37, "b": 0.37, "c": 0.26}}, "ground_state": {"method": "r²SCAN", "program": "dft", "energy_above_hull_meV_per_atom": 13, "magnetic_order": "none"}, "notes_on_the_results": {"notes": ["A separate calculation of its harmonic spectrum, by frozen waves, found no imaginary mode at its own wavevectors.", "The remaining notes are on the crystal's structure and ground state.", "The crystal lies 13 meV per atom above another structure of this formula, one built by analogy with a form of NaCaAsO₄, in space group Pnma."]}, "run_times": {"this_property": ["r²SCAN relaxation in a fixed cell, 8 runs (14 atoms, 192 k-points): from 8 s (2 steps) to 15 s (5 steps) on 16 vCPUs (AMD EPYC), summing to 97 s.", "r²SCAN DFPT Γ-point phonons with their ground state, 3 runs (14 atoms, 48 k-points): 11 to 30 s each on 16 vCPUs, summing to 65 s.", "Together these used 43 vCPU-minutes."]}}